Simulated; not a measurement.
{"material": "amorphous Si₇₄Mg₁₈La₈ oxynitride with 27% N", "nominal_atomic_percent": {"La": 3.11, "Mg": 7.01, "N": 16.49, "O": 44.58, "Si": 28.81}, "how_its_cells_were_made": "The learned potential PET-MAD-S 1.6 cooled 6 melts of about 102 atoms (starting temperature 3600 to 4200 K) at 80 to 93 K/ps, with its pressure corrected to DFT's, to 45% of their starting temperature, and then to 300 K in a few ps. VASP, in r²SCAN+rVV10 without spin, then relaxed each glass's atoms and volume at 0 K. Springs kept the hot anions from pairing. So fast a quench leaves more disorder than a real glass has, and the composition may really crystallise or unmix.", "cell": "Number 5 of 6. One cell's values scatter about the glass's.", "atoms_in_the_cell": {"La": 3, "Mg": 7, "N": 17, "O": 46, "Si": 30}, "structure": {"method": "A learned potential's quench, last relaxed in r²SCAN+rVV10 by our DFT code.", "cubic_cell_side_angstrom": 10.922, "positions_angstrom": {"La": [[1.0, 0.4, 6.89], [7.97, 1.83, 8.55], [2.23, 1.35, 1.23]], "Mg": [[3.12, 2.66, 4.73], [6.93, 10.01, 0.73], [6.34, 8.83, 8.78], [9.38, 7.88, 1.87], [9.82, 0.19, 1.43], [9.7, 3.59, 0.37], [3.95, 4.76, 1.96]], "N": [[3.95, 0.46, 10.69], [5.04, 9.01, 0.82], [9.41, 6.16, 8.66], [6.63, 6.89, 9.5], [8.19, 4.84, 10.9], [2.8, 7.67, 2.11], [7.11, 8.55, 6.88], [2.06, 5.01, 1.1], [0.35, 7.48, 1.58], [2.01, 1.58, 3.51], [0.64, 3.02, 10.67], [0.08, 8.48, 9.48], [9.28, 9.05, 3.7], [2.54, 9.02, 6.65], [5.03, 2.05, 8.53], [2.88, 6.36, 5.86], [2.29, 9.27, 0.11]], "O": [[7.91, 2.2, 4.42], [0.67, 8.03, 5.02], [5.6, 6.26, 6.45], [0.78, 6.97, 7.38], [9.87, 9.36, 6.44], [9.35, 1.7, 10.7], [2.88, 3.72, 9.56], [0.02, 2.05, 5.42], [8.03, 3.93, 7.86], [6.16, 1.97, 0.25], [4.39, 6.4, 0.21], [0.47, 0.22, 10.36], [5.78, 1.71, 3.04], [6.82, 7.33, 4.53], [4.62, 10.63, 7.32], [0.79, 10.2, 2.01], [6.46, 10.83, 9.74], [1.58, 4.04, 5.34], [8.09, 0.26, 7.0], [10.32, 4.44, 6.73], [4.01, 2.84, 1.51], [10.54, 1.64, 8.33], [6.9, 10.59, 4.43], [0.97, 5.65, 9.63], [4.27, 9.02, 9.16], [6.13, 4.1, 1.87], [4.09, 4.24, 7.22], [8.6, 3.49, 2.1], [7.95, 0.1, 2.17], [4.04, 6.48, 8.49], [8.22, 6.03, 6.21], [9.95, 3.96, 4.18], [1.4, 5.84, 3.55], [5.33, 4.5, 9.61], [8.85, 7.42, 10.79], [9.1, 9.69, 0.4], [0.29, 10.62, 4.71], [3.67, 4.45, 3.96], [3.1, 1.66, 6.49], [2.19, 10.4, 8.71], [7.18, 8.63, 2.38], [5.61, 1.63, 5.71], [7.81, 6.11, 2.38], [10.15, 1.58, 2.99], [5.25, 6.76, 2.49], [8.56, 9.38, 8.81]], "Si": [[3.45, 9.61, 7.86], [0.0, 3.71, 5.46], [0.53, 1.17, 4.0], [10.8, 1.71, 9.91], [7.89, 9.88, 3.32], [0.12, 6.77, 8.82], [8.37, 9.6, 7.13], [1.67, 4.42, 10.49], [2.45, 5.28, 4.62], [1.57, 6.37, 1.99], [6.71, 7.18, 2.99], [4.28, 3.63, 8.74], [10.43, 9.15, 4.88], [7.61, 4.72, 1.51], [4.13, 5.88, 6.96], [9.41, 8.78, 10.05], [3.92, 9.71, 10.71], [8.95, 5.13, 7.34], [1.21, 9.72, 9.87], [5.15, 6.14, 9.69], [1.49, 8.75, 1.59], [5.56, 2.55, 1.66], [8.14, 6.21, 9.89], [6.96, 7.08, 6.13], [5.32, 1.07, 10.02], [6.56, 1.26, 4.42], [4.33, 7.6, 1.37], [4.6, 1.29, 6.99], [9.09, 2.78, 3.49], [1.74, 7.64, 6.23]]}}, "density": {"method": "The volume that VASP's r²SCAN+rVV10 gave after the learned potential's quench.", "known_error": "It was 4% from the measured density (root mean square) in 45 oxide glasses and dense films.", "g_per_cm3": 3.06}, "thermal_conductivity": {"method": "Calculated by the harmonic theory of Allen and Feldman, in r²SCAN+rVV10 without spin, by our plane-wave PAW DFT code. That relaxed the cell's atoms again at its volume, to 0.003 eV/Å, and found its force constants by perturbation theory, at 500 eV and Γ. They were interpolated to 4×4×4 wavevectors, with the long-ranged forces of the Born charges. A mode's diffusivity sums its couplings to the others by the heat flux, and we gave that sum's delta function a Gaussian's standard deviation of 1.4 meV, which is four spacings of the lower half of the modes. The modes have Bose–Einstein statistics, and the structure is frozen at every temperature. Anharmonicity, the long free paths of sound waves, any electrons' heat and a film's interfaces are left out.", "known_error": "It usually reads low, and it failed its check on films. For about 55 bulk oxide glasses at room temperature, it gave a median 0.8 of the measured value, and 0.65 to 1.1 for eight in ten. About a quarter of those were measured as diffusivities, which we multiplied by our own heat capacities. For 19 oxide and nitride films the median was 0.8 too, but that range was 0.5 to 1.6, and it predicted the changes between one laboratory's films no better than assuming none. In–Zn and In–Ga–Zn oxides read 0.45 to 0.75, and no oxide of Hf or Zr could be checked. Other temperatures are nearly unchecked, and the cold values can be much lower still, as Si₃N₄'s was at 100 K.", "at_300_k_w_per_m_k": 0.995, "along_x_y_and_z_at_300_k_w_per_m_k": [0.929, 0.991, 1.06], "by_temperature_w_per_m_k": {"100 K": 0.447, "150 K": 0.659, "200 K": 0.808, "250 K": 0.916, "300 K": 0.995, "400 K": 1.1, "500 K": 1.17, "600 K": 1.21}}, "dielectric_response": {"method": "Perturbation theory in r²SCAN+rVV10 by our DFT code, on a shifted 2×2×2 mesh, with the ions' part from the harmonic modes at Γ. One soft mode can dominate that part in a cell.", "known_error": "These weren't themselves checked against measurements. In 356 oxide cells both constants were a median 2% above those of a method in VASP, whose static constant erred by about 25% against measured oxides. That one was 1.6 to 1.8 times too high for five of nine films with much La or Zr, and only 0.4 to 0.6 of the four highest measured constants, those of Nb₂O₅, SrTa₂O₆, LaLuO₃ and a bismuth borate.", "electronic_dielectric_constant": 2.96, "static_dielectric_constant": 8.15, "mean_born_charges_e": {"La": 3.91, "Mg": 2.08, "N": -2.15, "O": -1.88, "Si": 3.22}}, "run_times": ["r²SCAN+rVV10 relaxation, perturbation theory with a field and Allen–Feldman sums in our DFT code (103 atoms): 495 s on 16 vCPUs (AMD EPYC)."]}